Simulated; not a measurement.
{"formula": "NiSi", "space_group": "Pnma", "property": "relaxed structure and ground state", "method": {"name": "PBE", "program": "VASP 6.6.1", "in_general": "The crystal is relaxed with density functional theory in VASP, a plane-wave PAW code, using PBE, a GGA functional, with spin. DFT starts from a learned potential's guess (PET-MAD or PET-OMat) where that lies near the starting structure, and from the starting structure too where the guess goes far. A few collinear magnetic orders are tried wherever a moment survives, and the relaxation keeps the starting symmetry unless such an order lowers it. All this is at 0 K, for perfectly ordered crystals, without zero-point energy, spin–orbit coupling, a Hubbard U or long-range dispersion forces. VASP gives the energies, forces and stresses, and our own optimiser moves the atoms and the cell, with the stress corrected for the finite cutoff."}, "structure": {"cell": {"a": 5.181, "b": 3.364, "c": 5.614}, "sites": [["Ni", "4c", 0.0081, 0.25, 0.1882], ["Si", "4c", 0.179, 0.25, 0.5837]], "relaxed_in": "PBE", "starting_structure": "a measured one from the Crystallography Open Database", "before_relaxation": {"space_group": "Pnma", "cell": {"a": 5.173, "b": 3.338, "c": 5.605}, "sites": [["Ni", "4c", 0.0078, 0.25, 0.1875], ["Si", "4c", 0.1787, 0.25, 0.5825]]}}, "values": {"volume_Å3_per_atom": 12.23, "density_g_per_cm3": 5.89, "formation_energy_eV_per_atom": -0.503, "band_gap_eV": 0.0, "magnetic_order": "none"}, "measured": ["Measured at an unlisted temperature: a = 5.173 Å, b = 3.338 Å and c = 5.605 Å (Lord et al., Journal of Applied Crystallography, 2015; COD 2300558). The relaxed volume is 1.1% larger. In the measured cell, the relaxed fractional coordinates put every atom within 0.01 Å of its measured place."], "notes_on_the_results": {"notes": ["Relaxed NiSi: space group Pnma, 8 atoms in the primitive cell, 12.23 Å³ per atom, 5.89 g/cm³", "Neighbours: Ni has 6 Si at 2.29 to 2.41 Å and 4 Ni (2 at 2.68 and 2 at 2.70 Å). Si has 6 Ni at 2.29 to 2.41 Å and 2 Si at 2.67 Å.", "Formation energy: −0.503 eV per atom, from ferromagnetic fcc Ni (space group Fm-3m) and Si (space group Fd-3m).", "Magnetism: no moments. No lower state came from starting with parallel spins.", "Band gap (PBE): none, so it is a metal. Its electrons could fill whole bands, but these overlap the next by at least 1.95 eV. The density of states at the Fermi level, averaged over about 0.1 eV, is 0.27 per eV per atom."]}, "run_times": {"this_calculation": ["VASP, PBE single point, 4 runs (8 atoms): from 19 s (224 k-points, light settings) to 53 s (224 k-points, spin-polarised, light settings) on 16 vCPUs, summing to 2.4 min.", "The learned potential PET-OMat, finite-difference Hessian to precondition DFT's relaxation, 2 runs (8 atoms): 9 s each on 4 vCPUs (AMD EPYC).", "VASP, PBE relaxation, 2 runs (8 atoms): 78 s (224 k-points, 4 steps) and 2.5 min (480 k-points, 3 steps) on 16 vCPUs.", "VASP, PBE single point with band energies (8 atoms, 450 k-points, bands at 222 k-points): 1.9 min on 16 vCPUs (AMD EPYC).", "Together these used 2.2 vCPU-hours."]}}